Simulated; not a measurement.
{"formula": "RbNa2HgF8", "space_group": "P-1", "property": "refractive index and optical absorption", "method": {"name": "r²SCAN by independent particles, moved to HSE06's gap, without excitons, local fields, phonons or spin–orbit coupling", "program": "dft", "known_error": "We have no test on magnets, and in our tests on 54 other crystals with direct gaps over 1.2 eV, it missed the refractive index measured below the gap by 3% on average."}, "notes": ["Spin–orbit coupling, which is left out, narrows the band gap by an estimated 0.06 eV, and may move the onsets by as much.", "The onsets share the error of HSE06's gap. We have no test on such magnets, and in our tests on 44 magnetic insulators of 3d metals HSE06 missed the measured gap by 0.7 eV on average.", "The remaining notes are on the crystal's structure and ground state.", "The gap of a halide in r²SCAN is typically 25 to 35% too narrow, by our tests.", "r²SCAN can choose the wrong magnetic order, or give one to a crystal that really has none."], "caution": "Some of these results are doubtful; see the notes after them.", "values": {"refractive_index_at_long_wavelengths": 1.67, "electronic_permittivity": 2.78, "refractive_index_at_589_nm": 1.78, "refractive_index_at_589_nm_by_polarisation": {"at 25° from b": 1.68, "nearly perpendicular to the ab plane": 1.74, "at 26° from a": 1.91}, "birefringence_at_long_wavelengths": 0.157, "birefringence_at_589_nm": 0.224, "abbe_number": null, "onset_of_direct_absorption_at_1_per_μm_eV": 2.69, "onset_above_band_gap_eV": 0.0, "onset_of_direct_absorption_at_10_per_μm_eV": 2.69, "direct_absorption_at_589_nm_per_μm": 0, "efficiency_of_an_ideal_solar_cell_0.5_μm_thick_by_direct_absorption_percent": 3.5}, "structure": {"cell": {"a": 5.101, "b": 4.933, "c": 7.879, "alpha": 90.24, "beta": 90.19, "gamma": 91.41}, "sites": [["Rb", "1a", 0, 0, 0], ["Na", "2i", 0.4989, 0.4996, 0.7236], ["Hg", "1b", 0, 0, 0.5], ["F", "2i", 0.2271, 0.8506, 0.3042], ["F", "2i", 0.2496, 0.3397, 0.4988], ["F", "2i", 0.2315, 0.856, 0.6956], ["F", "2i", 0.3095, 0.4825, 0.9998]], "relaxed_in": "r²SCAN", "starting_structure": "a calculated one from the Alexandria database"}, "ground_state": {"method": "r²SCAN", "program": "dft", "energy_above_hull_meV_per_atom": 35, "magnetic_order": "antiferromagnetic"}, "notes_on_the_results": {"notes": ["Every transition is moved up by 1.35 eV, which makes the least direct gap 2.69 eV, as in HSE06. That is also its band gap.", "The transition across r²SCAN's least direct gap is weak: its Kane energy 2|p|²/m is 0.03 eV, as a mean over polarisations. Several states lie at each end, and the Kane energy is summed over those at one end. The first transition at that point whose mean Kane energy is 1 eV or more lies 2.16 eV higher. But absorption is strong just above that gap, so the transition across the least direct gap doesn't describe the edge.", "The polarisations' onsets lie close together: their spread, from where one reaches 1 per μm to where all do, is 0.01 eV.", "Up to 10 eV, the mean ε₂, smoothed by 0.1 eV, has peaks of 3.4 at 4.0 eV and 7.2 at 5.1 eV.", "The mean index rises by 0.1830 from 656 to 486 nm, for an Abbe number of 4.3, which doesn't count, since the crystal absorbs at or near those wavelengths.", "Sunlight (AM1.5G) offers 4.1 mA/cm² above the band gap of 2.69 eV, of which a film 500 nm thick on a mirror, with no reflection at its front, absorbs 1.6. With only the radiative loss of a perfect absorber with that gap, a film's efficiency would be 3.5%. That is as uncertain as the absorption near the edge.", "The shift exceeds the gap that it corrects, so the strength of the absorption near the edge is uncertain. Where that absorption is strong, the index is uncertain too, even at long wavelengths. In a magnet one shift for all transitions is crude, and those within an ion's own shell, which colour many such crystals, are missing. If p, d or f levels of Hg form a band edge, spin–orbit coupling mixes them, which can brighten a weak or forbidden transition, though not one that parity forbids.", "The remaining notes are on the crystal's structure and ground state.", "The crystal's structure is within 0.1 Å of space group P2/m."]}, "run_times": {"this_property": ["HSE06 single point with band energies (24 atoms, 24 k-points, bands at 8 k-points, spin-polarised): 38 s on 16 vCPUs (AMD EPYC).", "r²SCAN single point with independent-particle optics (24 atoms, 96 k-points, 184 bands, k·p interpolation between the k-points, spin-polarised): 2.0 min on 16 vCPUs (Intel Xeon).", "r²SCAN single point with independent-particle optics (24 atoms, 96 k-points, 1 k-point for the optics, 32 empty bands, spin-polarised): 69 s on 16 vCPUs (Intel Xeon).", "Together these used 61 vCPU-minutes."]}}